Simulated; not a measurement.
{"formula": "MgPd2Zn5", "space_group": "Pbam", "property": "Bader charges", "method": {"name": "r²SCAN, with Bader's analysis of the density", "program": "our DFT code", "known_error": "In our tests on over 100 crystals, our DFT code's and VASP's mean charges of an element differed by 0.01 e in the median, and by about 0.3 e at most, in perchlorates, where our DFT code's match a calculation with all the electrons."}, "notes": ["Sites are numbered by element in the order of the structure's list, and are given only where an element's atoms differ by 0.05 e or more.", "A Bader charge is not an oxidation state: in a salt it's usually smaller, and in an alloy it also counts how the atoms share the space.", "Our own script averages the atoms' charges, and gives any maximum of the density on a bond between two like atoms of a non-metal or metalloid to those atoms.", "Electrons between the atoms, as in an electride, count as an atom's unless the density has a maximum there."], "values": {"mean_charges_e": {"Mg": 1.59, "Pd": -0.9, "Zn": 0.04}, "charges_of_unlike_sites_e": {"Zn1": -0.01, "Zn2": 0.13, "Zn3": -0.02}, "mean_basin_volumes_Å3": {"Mg": 5.4, "Pd": 19.7, "Zn": 14.0}}, "structure": {"cell": {"a": 5.534, "b": 11.026, "c": 3.771}, "sites": [["Mg", "2a", 0, 0, 0], ["Pd", "4h", 0.2443, 0.1269, 0.5], ["Zn", "2c", 0, 0.5, 0], ["Zn", "4g", 0.0028, 0.7455, 0], ["Zn", "4h", 0.2402, 0.3716, 0.5]], "relaxed_in": "r²SCAN", "starting_structure": "a calculated one from the Alexandria database"}, "ground_state": {"method": "r²SCAN", "program": "our DFT code", "energy_above_hull_meV_per_atom": 46, "magnetic_order": "none"}, "run_times": {"this_property": ["Our DFT code, r²SCAN single point with Bader charges (16 atoms, 420 k-points): 20 s on 16 vCPUs (AMD EPYC)."]}}